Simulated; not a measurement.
{"formula": "NbS3", "space_group": "P-1", "property": "band gap", "method": {"name": "HSE06, without phonons or spin–orbit coupling, but for the values that name the coupling", "program": "dft", "known_error": "In our tests on 150 semiconductors to which it gave 1 to 4 eV, HSE06 missed the measured gap by 0.3 eV on average, and was up to about 1 eV too narrow in ionic ones."}, "notes": ["HSE06's band edges were sought on its k-mesh, at points where the ground state's bands lie at or near their edges, and where its own levels pointed to a narrower gap. So a place that symmetry doesn't fix is usually taken from those bands, and is only rough.", "Coordinates of k are in the reciprocal axes of the conventional cell."], "caution": "The crystal's structure or ground state is in some doubt; see the notes after the results.", "structure": {"cell": {"a": 4.995, "b": 6.754, "c": 9.184, "alpha": 90.07, "beta": 97.19, "gamma": 90.02}, "sites": [["Nb", "2i", 0.2137, 0.0973, 0.3447], ["Nb", "2i", 0.2167, 0.6492, 0.3537], ["S", "2i", 0.0244, 0.6229, 0.8126], ["S", "2i", 0.0352, 0.133, 0.837], ["S", "2i", 0.26, 0.3661, 0.544], ["S", "2i", 0.2651, 0.8856, 0.5633], ["S", "2i", 0.3662, 0.8678, 0.1564], ["S", "2i", 0.3779, 0.3764, 0.1857]], "relaxed_in": "r²SCAN+rVV10", "starting_structure": "a calculated one from the Materials Project"}, "values": {"band_gap_eV": 1.09, "gap_type": "indirect", "valence_top_at": "near k = (−0.08, 0.29, 0.48)", "conduction_bottom_at": "near k = (0.46, 0, 0.15)", "least_direct_gap_eV": 1.4, "least_direct_gap_at": "near k = (0.45, −0.04, 0.18)", "band_gap_with_spin_orbit_eV": 1.09}, "measured": ["Measured: band gap 1.0 eV (photoconduction edge).", "Measured on NbS3 (type II, P21/m): band gap 0.38 eV (Peierls (CDW) gap 2Δ, below the Peierls transition, resistivity).", "Measured on NbS3 (type II, P21/m): band gap 0.38 eV (Peierls gap 2Δ of the charge-density-wave state)."], "ground_state": {"method": "r²SCAN+rVV10", "program": "dft", "energy_above_hull_meV_per_atom": 21, "band_gap_eV": 0.47, "magnetic_order": "none"}, "notes_on_the_results": {"notes": ["Spin–orbit coupling doesn't change the gap in r²SCAN on this structure, and so is taken not to change HSE06's.", "The remaining notes are on the crystal's structure and ground state.", "The crystal lies 21 meV per atom above another structure of this formula, one from the Materials Project in space group P2_1/m."]}, "run_times": {"this_property": ["HSE06 single point with band energies (16 atoms, 64 k-points, bands at 5 k-points): 2.8 min on 32 vCPUs (Intel Xeon).", "r²SCAN single point (16 atoms, 36 k-points): 12 s on 4 vCPUs (Intel Xeon).", "r²SCAN single point (16 atoms, 128 k-points): 15 s on 16 vCPUs (Intel Xeon).", "r²SCAN single point with band energies, 4 runs (16 atoms, 84 k-points): from 7 s (bands at 30 k-points) to 19 s (bands at 230 k-points) on 16 vCPUs (AMD EPYC), summing to 48 s.", "r²SCAN+SOC single point with band energies (16 atoms, 60 k-points, with a search for the band edges): 7.8 min on 16 vCPUs (AMD EPYC).", "Together these used 3.9 vCPU-hours.", "Of these, the runs added for a study of the band edges with spin–orbit coupling used 2.4 vCPU-hours."]}}